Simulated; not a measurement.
{"material": "amorphous Al₄₉Si₃₃B₁₈ oxynitride with 39% N", "nominal_atomic_percent": {"Al": 20.47, "B": 7.52, "N": 22.7, "O": 35.51, "Si": 13.79}, "how_its_cells_were_made": "The learned potential PET-MAD-S 1.6 cooled 6 melts of about 101 atoms (starting temperature 4100 to 4400 K) at 110 to 120 K/ps, with its pressure corrected to DFT's, to 45% of their starting temperature, and then to 300 K in a few ps. VASP, in r²SCAN+rVV10 without spin, then relaxed each glass's atoms and volume at 0 K. Springs kept the hot anions from pairing. So fast a quench leaves more disorder than a real glass has, and the composition may really crystallise or unmix.", "cell": "Number 1 of 6. One cell's values scatter about the glass's.", "atoms_in_the_cell": {"Al": 21, "B": 8, "N": 23, "O": 37, "Si": 14}, "structure": {"method": "A learned potential's quench, last relaxed in r²SCAN+rVV10 by our DFT code.", "cubic_cell_side_angstrom": 10.701, "positions_angstrom": {"Al": [[10.07, 7.31, 6.28], [8.33, 10.01, 5.34], [7.52, 6.12, 9.67], [9.06, 8.92, 8.21], [5.82, 5.44, 0.89], [8.25, 2.69, 5.2], [3.0, 6.27, 10.18], [5.01, 2.05, 8.35], [4.24, 7.29, 2.25], [6.11, 0.72, 5.9], [4.62, 5.26, 8.37], [4.97, 9.78, 8.32], [9.28, 1.62, 9.16], [0.85, 8.71, 9.34], [6.43, 2.05, 0.53], [3.25, 2.96, 10.0], [7.04, 0.28, 9.06], [0.77, 0.6, 5.83], [5.26, 3.14, 3.82], [8.64, 6.36, 2.06], [3.81, 7.63, 7.13]], "B": [[5.21, 5.79, 5.55], [0.27, 2.3, 3.88], [2.87, 9.66, 6.21], [6.56, 6.69, 3.72], [5.03, 3.39, 6.01], [1.67, 0.12, 3.32], [0.96, 2.52, 10.53], [9.66, 1.49, 1.04]], "N": [[3.27, 9.83, 7.62], [7.67, 9.0, 1.08], [9.33, 4.71, 2.48], [5.09, 4.49, 5.06], [5.8, 9.92, 9.92], [1.07, 3.01, 2.96], [1.51, 7.31, 10.26], [1.2, 5.36, 1.47], [10.09, 2.91, 4.9], [9.88, 5.43, 6.46], [10.35, 2.02, 10.61], [5.15, 2.12, 5.35], [0.5, 0.87, 3.92], [6.01, 6.92, 5.05], [2.16, 2.45, 0.61], [8.77, 9.93, 3.54], [0.95, 1.15, 7.54], [1.24, 9.43, 3.41], [2.88, 8.33, 5.7], [8.29, 8.36, 6.48], [6.61, 0.5, 1.61], [5.87, 0.61, 7.7], [9.82, 7.34, 1.1]], "O": [[4.56, 6.03, 6.75], [7.62, 1.77, 9.87], [6.45, 9.71, 5.31], [2.39, 0.04, 5.54], [0.77, 5.16, 4.23], [7.26, 3.17, 3.72], [0.42, 7.58, 4.91], [8.68, 0.03, 8.39], [6.74, 3.71, 1.33], [5.07, 2.5, 10.13], [1.27, 3.79, 6.61], [4.18, 6.21, 0.82], [7.77, 3.69, 6.55], [9.93, 9.2, 9.92], [3.3, 1.62, 8.7], [10.67, 8.22, 7.76], [8.13, 7.77, 9.4], [1.31, 3.18, 9.27], [9.52, 0.16, 1.25], [4.95, 8.79, 1.69], [9.79, 2.97, 7.96], [3.38, 4.63, 9.5], [7.83, 6.95, 3.47], [2.84, 7.27, 3.25], [8.83, 2.2, 1.89], [8.52, 5.06, 8.81], [5.91, 5.45, 9.61], [2.67, 0.77, 2.71], [4.95, 3.58, 7.45], [7.46, 6.12, 0.73], [3.74, 6.96, 8.74], [10.18, 10.08, 5.63], [1.65, 10.24, 9.59], [5.67, 6.21, 2.72], [7.86, 1.03, 5.6], [4.01, 3.0, 2.57], [5.52, 8.37, 7.3]], "Si": [[2.28, 0.34, 8.37], [0.15, 4.4, 5.5], [8.12, 3.57, 2.36], [6.6, 8.21, 6.05], [0.41, 4.6, 2.7], [0.61, 6.68, 0.77], [8.12, 10.37, 2.03], [10.4, 10.0, 3.92], [1.88, 8.04, 4.3], [6.04, 9.66, 0.87], [8.9, 4.42, 7.42], [2.53, 2.36, 2.24], [0.77, 2.81, 7.79], [8.88, 8.36, 0.13]]}}, "density": {"method": "The volume that VASP's r²SCAN+rVV10 gave after the learned potential's quench.", "known_error": "It was 4% from the measured density (root mean square) in 45 oxide glasses and dense films.", "g_per_cm3": 2.66}, "thermal_conductivity": {"method": "Calculated by the harmonic theory of Allen and Feldman, in r²SCAN+rVV10 without spin, by our plane-wave PAW DFT code. That relaxed the cell's atoms again at its volume, to 0.003 eV/Å, and found its force constants by perturbation theory, at 500 eV and Γ. They were interpolated to 4×4×4 wavevectors, with the long-ranged forces of the Born charges. A mode's diffusivity sums its couplings to the others by the heat flux, and we gave that sum's delta function a Gaussian's standard deviation of 1.7 meV, which is four spacings of the lower half of the modes. The modes have Bose–Einstein statistics, and the structure is frozen at every temperature. Anharmonicity, the long free paths of sound waves, any electrons' heat and a film's interfaces are left out.", "known_error": "It usually reads low, and it failed its check on films. For about 55 bulk oxide glasses at room temperature, it gave a median 0.8 of the measured value, and 0.65 to 1.1 for eight in ten. About a quarter of those were measured as diffusivities, which we multiplied by our own heat capacities. For 19 oxide and nitride films the median was 0.8 too, but that range was 0.5 to 1.6, and it predicted the changes between one laboratory's films no better than assuming none. In–Zn and In–Ga–Zn oxides read 0.45 to 0.75, and no oxide of Hf or Zr could be checked. Other temperatures are nearly unchecked, and the cold values can be much lower still, as Si₃N₄'s was at 100 K.", "at_300_k_w_per_m_k": 1.07, "along_x_y_and_z_at_300_k_w_per_m_k": [1.03, 1.04, 1.14], "by_temperature_w_per_m_k": {"100 K": 0.434, "150 K": 0.669, "200 K": 0.845, "250 K": 0.976, "300 K": 1.07, "400 K": 1.2, "500 K": 1.28, "600 K": 1.32}}, "dielectric_response": {"method": "Perturbation theory in r²SCAN+rVV10 by our DFT code, on a shifted 2×2×2 mesh, with the ions' part from the harmonic modes at Γ. One soft mode can dominate that part in a cell.", "known_error": "These weren't themselves checked against measurements. In 356 oxide cells both constants were a median 2% above those of a method in VASP, whose static constant erred by about 25% against measured oxides. That one was 1.6 to 1.8 times too high for five of nine films with much La or Zr, and only 0.4 to 0.6 of the four highest measured constants, those of Nb₂O₅, SrTa₂O₆, LaLuO₃ and a bismuth borate.", "electronic_dielectric_constant": 2.97, "static_dielectric_constant": 6.21, "mean_born_charges_e": {"Al": 2.74, "B": 1.98, "N": -2.09, "O": -1.84, "Si": 3.06}}, "run_times": ["r²SCAN+rVV10 relaxation, perturbation theory with a field and Allen–Feldman sums in our DFT code (103 atoms): 411 s on 16 vCPUs (AMD EPYC)."]}